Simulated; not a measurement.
{"formula": "YAuIn2", "space_group": "P4/mmm", "property": "orbital make-up of the electronic states", "method": {"name": "r²SCAN, with Löwdin's projections of the states", "program": "our DFT code", "known_error": "In our tests on 61 crystals, our DFT code and VASP agreed within 0.05 eV on a centre and 1 point on a share nine times in ten, but another choice of orbitals often changes a share by 10 to 60% of itself, and typically moves a centre by 0.1 eV, or by 0.3 for an early metal's d and 0.7 for a metal's p."}, "notes": ["Our DFT code projects the states on free atoms' orbitals, made orthogonal by Löwdin's method, and our own script averages over energy, so counts and shares are approximate.", "A shell's centre is the mean energy of the middle 80% of its filled states, over all its element's atoms, and its marks are the means around their 10% and 90% points. Its count includes its share of the bonds, so a formally empty shell has one too.", "Energies are from the Fermi level, and states are counted down to −12 eV, or −17 for Y 4d, In 5s and In 5p. A shell may have gaps between its marks, so its centre is a mean and needn't be a level. Weight in a distant band can pull a mark far out, and the centre too.", "Densities of states are of both spins, and are converged to about 5%, except beside narrow peaks and in dips. Those at the Fermi level are averaged over about 0.1 eV, so beside a steep edge they take in its tail.", "The rest of the states lies in shells that aren't named, such as most elements' outer s, or in no orbital, as between the atoms. Most metals' empty p shells aren't projected on, so their neighbours' counts and shares take in part of that weight.", "The d shell of Y is wide enough to take in part of the neighbours' states, so its weight in the filled states and at the Fermi level can be too high.", "These states are calculated without spin–orbit coupling, which would split Au 5d and In 5p."], "caution": "The crystal's structure or ground state is in some doubt; see the notes after the results.", "values": {"filled_shells": {"Y 4d": {"electrons_per_atom": 2.3, "centre_eV": -2.25, "lower_mark_eV": -6.0, "upper_mark_eV": -0.3}, "Au 5d": {"electrons_per_atom": 9.6, "centre_eV": -4.57, "lower_mark_eV": -5.3, "upper_mark_eV": -3.4}, "In 5s": {"electrons_per_atom": 1.2, "centre_eV": -5.48, "lower_mark_eV": -8.2, "upper_mark_eV": -1.8}, "In 5p": {"electrons_per_atom": 2.1, "centre_eV": -2.98, "lower_mark_eV": -6.8, "upper_mark_eV": -0.5}}, "states_at_the_fermi_level_per_eV_per_atom": 0.43, "mean_states_per_eV_per_atom_in_ranges_from_the_fermi_level": {"−1.5 to 0 eV": 0.53, "−0.3 to 0 eV": 0.52, "0 to 0.3 eV": 0.42, "0 to 1.5 eV": 0.39}, "shares_at_the_fermi_level_percent": {"Y 4d": 45, "In 5p": 36, "Au 5d": 7, "In 5s": 4, "the rest": 8}, "states_at_the_fermi_level_per_eV_per_atom_of_its_element": {"Y 4d": 0.78, "Au 5d": 0.12, "In 5s": 0.038, "In 5p": 0.31}}, "structure": {"cell": {"a": 4.463, "c": 4.558}, "sites": [["Y", "1a", 0, 0, 0], ["Au", "1c", 0.5, 0.5, 0], ["In", "2e", 0, 0.5, 0.5]], "relaxed_in": "r²SCAN", "starting_structure": "a calculated one from the Alexandria database"}, "ground_state": {"method": "r²SCAN", "program": "our DFT code", "energy_above_hull_meV_per_atom": 96, "magnetic_order": "none"}, "notes_on_the_results": {"notes": ["Within 1.5 eV of the Fermi level the density of states, per eV and atom and averaged over about 0.1 eV, is highest (0.65) at −0.75 eV. Within 1.5 eV of the Fermi level it is lowest (0.28) at the upper end of that range.", "The remaining notes are on the crystal's structure and ground state.", "Another structure of this formula, one from Alexandria in space group I4/mmm, lies 62 meV per atom below the crystal."]}, "run_times": {"this_property": ["Our DFT code, r²SCAN single point with density of states (4 atoms, 8×8×8 k-mesh, 15×15×15 k-mesh for the density of states): 36 s on 4 vCPUs (Intel Xeon)."]}}